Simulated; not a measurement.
{"film": "MoSi2", "face": "tetragonal MoSi₂(112)", "precursor": "Mo(C6H6)2", "co_reactants": ["Si2Cl6", "H2"], "abbreviations": {"C6H6": "benzene, C6H6"}, "about": "A calculated cycle of thermal atomic layer deposition (ALD), in growth on one face of the film itself, so it says nothing of nucleation on another material. Its values are calculated, and use a measurement only where they say so. The precursor and the process may never have been tried, and volatility wasn't calculated. * marks an adsorbed species, (g) a gas and (s) a solid. Formulas show which atoms are joined, and no multiple bonds.", "caveat": "In rev-vdW-DF2's tests of this slab with Cl, CO and an adatom, a finer k-mesh than the energies' moved an energy of adsorption by up to 0.02 eV (1.8%), a wider cell (where the site was the same) by 0.03 eV (2.3%), and more held layers by 0.09 eV (7.4%), where the percentages are of those energies' mean size. Its outer atoms shift off their symmetric places, in patterns that lie within 0.02 eV a cell of one another. The film is taken to be this form of the crystal, though it may grow in another, or be amorphous.", "series": ["Thermal ALD on tetragonal MoSi₂(112) with Si2Cl6 and then H2, in which the metal's precursor changes", "Thermal ALD on tetragonal MoSi₂(112) from Mo(C6H6)2, in which the co-reactant changes", "Thermal ALD from Mo(C6H6)2 and Si2Cl6 and then H2, in which the film or its face changes"], "conditions": "Mo(C6H6)2 at 10 Pa for 2 s, then Si2Cl6 at 100 Pa for 10 s, then H2 at 100 Pa for 10 s, each followed by 5 s in vacuum.", "method": {"slab": "The slab was cut from the crystal at rev-vdW-DF2's lattice (a = 3.215, c = 7.867 Å), and is 8.3 Å thick, with its lowest 57% of atoms held and Si outermost. In rev-vdW-DF2 it had the lowest surface energy of 19 endings of 9 low-index faces that aren't polar, each in its smallest cell, at chemical potentials midway between those of the film's equilibria with its two neighbouring solids.", "dft": "Plane-wave PAW DFT in our DFT code. Each adsorbed fragment and each step was calculated alone on a slab about 11 to 14 Å wide. Learned potentials proposed poses and paths, and rev-vdW-DF2 gave the structures and the adsorbates' harmonic vibrations. r²SCAN+rVV10, optB88-vdW and RPBE are single points on those. optB88-vdW is close kin to rev-vdW-DF2, so their agreement shows little. RPBE has no dispersion, and can leave a molecule unbound on those structures, which acts as a false barrier to its landing, so its kinetics means little for bulky precursors.", "network": "The steps were listed by rule: the loss of each ligand, the scissions of small fragments, chosen transfers of H and of ligands, and the ways to volatile products. A step outside that list may be faster. A metal complex or silane that any of our cycles doses is taken only in the pose in which it lands, even where a step makes it on the face. Some have a form that is lower by 0.2 to about 2 eV, so such a step can be far too slow. A larger ligand breaks down only by the one or two routes that a rough search with the learned potential PET-MAD found easiest, and takes H in one order. That choice matters: for one Ru precursor, adding other cycles' carbon fragments cut the growth 7 to 600 times, and the precursor's own deposition thousands of times.", "rates": "Harmonic transition-state theory, on the adsorbates' own modes less a saddle's lowest, with those under 50 cm⁻¹ raised to that, and ideal gases with their full entropy. There's no tunnelling, and equivalent paths count once. Diffusion and a molecule's landing in its adsorbed state are assumed to have no barrier. An atom joins or leaves a solid, with no barrier, as a bare adatom. On a flat face a lone one usually lies well above the solid, so the last ligand may leave more easily at a real step or island. A metal atom can also do so with one of the face's O, as at a kink, and in a further run with one halogen. Either can give etching, which may or may not be real. Where DFT's layers of a compound film's own elements, or of Al or Zn, gather into islands, atoms also pass straight between those and the solids, which can speed etching as well as growth, though a step's values are a lone adatom's. Other atoms first have to leave theirs.", "simulation": "Our own mean-field rate equations, with 15 sites a nm² and nothing fitted to measurements, ran from the clean face for up to 100 cycles. Residues can go on building up for thousands, so even a growth that isn't marked as still changing may later fall, or stop. By-products never return, one with a metal, Si or B but no C or H leaves no faster than its vapour pressure in that functional allows (where it isn't also a reactant, and the calculated solids and 100 Pa of O2 can make it up; RPBE's is often many powers of ten above the others', and can give false etching), and the face keeps its structure. In a cycle, residues stay on top and block the face, and a solid that their chemical potentials favour is only noted. The precursor was also run by itself, on the steps that all its cycles on this face share, and once more with its metal's carbides, nitrides, oxides and phosphides free to grow and one atomic layer of the film within reach. Any carbon of its own can also become graphite, with no barrier, in a third such run, and in no other. In those three its own O, and its N except on a nitride, are crowded as its other fragments are. No other solid has a surface of its own, so the model can miss the growth of an oxide that ends a real window. The cycles ended sooner only where they repeated exactly, or were very slow to integrate. Any others are marked as still changing if their deposit varied by over 5% plus 0.005 atoms a nm² in the last 30, unless they swing. A swing's mean can depend on the time steps. The metal and each calculated compound of the film's two elements can grow, with no barrier to nucleation or to mixing, though a bare metal atom reaches a compound only through its pure solid, and one atomic layer of the earlier film can react in each cycle, or in the whole of a reactant's run by itself. Many windows rest on that depth. Si or B that nothing takes up stays adsorbed, so its dose limits itself by assumption. Bare foreign adatoms that are under 1e-20 a site name no solid, unless the face also holds islands of them, or bare carbon chains.", "crowding": "A fragment's binding weakens as in DFT's layers of it, or of one with the same two or more atoms other than H, and steeply beyond the densest, which a small cell can make too sharp for a large ligand. Any other, and NH3, is raised by the layer's spreading pressure times its van der Waals footprint, and if it's volatile by at most its binding. Any attraction in DFT's layers is left out, unless single atoms gather into islands. A gas with a calculated vapour pressure counts as volatile above 1e-4 Pa, a sharp switch that can itself start or stop the growth. Only this cycle's own layers lend their curves, so another cycle on this face may crowd the same fragment differently. A molecule that may lie on top of the layer takes almost no room, so one that evaporates slowly can pile up past a layer. A metal complex's saddle is raised as its reactants are, and any other by the mean of its two sides. There are no hydrogen bonds between unlike species, so NH3 and H2O are hindered too much. In 5678 of our rev-vdW-DF2 calculations of a fragment or a saddle in a layer of another, made after this rule was chosen, the mean rise was 0.52 eV, and 0.80 eV by this rule, whose mean error was 0.50 eV (77% of the rises' mean size). 40% of those layers were of O, CO, Cl or F, and 75% on pure metals. A full layer can jam, since a step's products need their whole size in it, which can give a false lack of growth. Growth can be very sensitive to those sizes: making one residue 7% smaller cut one cycle's a hundredfold, and giving fragments that differ only in H their own sizes, in place of one, moved some onsets by over 200 K, in several functionals alike. The model also assumes that H crowds only H, that bare metal atoms crowd only each other, that a co-reactant's own O, N, halogen, Si, B, Al or Zn species crowd only each other (but for O beside a halide or oxide precursor), and that all the rest crowd each other. In DFT's layers those groups do crowd each other. The assumption stands in for a real layer's defects and for reactions on top of it, so the groups' amounts can add up to more than a real face holds. One further run has a single group. Where a layer was calculated in two cells, and its lone fragment binds more strongly in the wider one than in the narrower, that gain is left out, as is any smaller repulsion."}, "checks_against_measurements": ["This model missed our pass mark against published processes (70% of each outcome right, and temperatures within 50 K, better than guessing their median and 75% in order). So did an earlier version, whose cases guided its changes. It ran at its own doses, on flat faces, and is fitted to no case, but wasn't built blind to any. Growth counted, self-limited or not, at any temperature that the paper tried, unless one foreign solid stayed favoured. The figures are rev-vdW-DF2's. Its new cases are too few for a pass. Of 6 processes that grew the metal, it grew it in 3, but all of those are just old cases with one more dose. In 6 that grew an oxide or a nitride, it grew no metal, but nothing else either. For 7 precursors, its temperatures of decomposition were a mean 219 K from the published ones (42% of the absolute temperature; +162 K with its sign), or 120 K (23%; +40 K) if their carbon can become graphite, against 85 K for guessing their median. Many of the published ones are only upper bounds, and one is disputed. On the old cases, which are no test of the changes, it grew the metal in 19 of the 24 that did (RPBE in 4, and rev-vdW-DF2 in 2 if every adsorbate crowds every other), and wrongly in 3 of the 11 that didn't. It was off by 78 K (16%; +58 K) in 18 lowest reported temperatures of growth, against 47 K for guessing, and by 267 K (50%; +255 K) in 8 of decomposition, or 126 K (24%; +37 K) with graphite, against 86 K. Temperatures outside 50 to 650 °C count as those ends, and without graphite 9 of the 15 precursors didn't decompose below 650 °C. Most of the processes that grew the metal burn the ligands of Ru, Rh or Ir, and none confirms the model's growth from a chloride, or of a silicide or an aluminide.", "Against the tabulated enthalpies of 26 whole reactions of 12 precursors (halides, carbonyls and RuO₄), for each molecule of precursor, the mean absolute error was 1.57 eV (47% of the mean size) in rev-vdW-DF2, 1.59 (47%) in r²SCAN+rVV10, 1.94 (57%) in optB88-vdW and 1.76 (52%) in RPBE. Every one was too far uphill in every method, so the methods' spread doesn't show this error. VASP repeated three of them in all but RPBE, and was a further 0.05 to 0.36 eV uphill (2% to 13% of the error). In rev-vdW-DF2, 93 differences between them of over 0.3 eV (5.1 on average) were 15% off, and 95% had the right sign. So rev-vdW-DF2 missed our pass mark (0.5 eV and 15%). For 3 that burn two precursors' ligands, the mean absolute error was 5.53 eV (8.9% of the mean size) in rev-vdW-DF2, 4.46 (7.1%) in r²SCAN+rVV10, 5.67 (9.1%) in optB88-vdW and 4.88 (7.8%) in RPBE. So rev-vdW-DF2 missed our pass mark (the same).", "Against 15 barriers of small molecules on Ru, Rh, Ir and NiAl, derived from measurements (three are those of functionals that match molecular beams, one of them RPBE), the mean absolute error was 0.41 eV (46% of the mean size) in rev-vdW-DF2, 0.50 (55%) in r²SCAN+rVV10, 0.35 (39%) in optB88-vdW and 0.16 (18%) in RPBE. On average rev-vdW-DF2 put the 7 from the gas 0.56 eV (77%) too low, the 5 splittings on the surface 0.29 eV (31%) too low and the 3 recombinations 0.28 eV (22%) too high. In rev-vdW-DF2, 29 differences between them of over 0.2 eV (0.87 on average) were 58% off, and 86% had the right sign. So rev-vdW-DF2 missed our pass mark (0.2 eV and 25%, with differences under 50% off and 85% right in sign). RPBE met it. Trends between faces are barely tested. No measured case had a halogen, a precursor or a large ligand, or was on Mo or a silicide.", "Against 9 binding energies of H, O and small molecules on Ru, Rh and Ir, derived from measurements, the mean absolute error was 0.33 eV (29% of the mean size) in rev-vdW-DF2, 0.49 (43%) in r²SCAN+rVV10, 0.33 (29%) in optB88-vdW and 0.29 (25%) in RPBE. In rev-vdW-DF2, all of them were too strong. RPBE's error is mostly that of NH₃ and two alkanes, which it binds too weakly or not at all. In rev-vdW-DF2, 7 differences between them of over 0.2 eV (0.61 on average) were 25% off, and 100% had the right sign. So rev-vdW-DF2 missed our pass mark (0.2 eV and 25%, with differences under 50% off and 85% right in sign). Trends between faces are barely tested. No measured case had a halogen, a precursor or a large ligand, or was on Mo or a compound."], "this_network": {"fragments": 67, "steps": {"with a saddle": 76, "with no saddle on their lowest proposed path": 3, "with an estimated top": 5, "dropped, since a fragment of theirs falls apart by itself": 1}, "layers": 13}, "how_steps_are_given": "Each functional's list is the reaction energy and the barrier (electronic, in eV), and log10 of the rate constant per second at 200, 300 and 400 °C. All are for the bare face, and count from reactants that lie apart, so crowding changes them. A rate is the constant times each reactant's coverage, and a landing's is for one site at its dose's pressure. The bonds and the prefactor are rev-vdW-DF2's, and the prefactor goes with the electronic barrier at 300 °C. The lists of fastest steps rank only scissions, chosen transfers and desorption, and not additions or most other reverse steps, which may be faster.", "cycle": {"simulation": "rev-vdW-DF2's at 400 °C", "outcome": "self-limited growth, with solid C favoured", "its last cycle's balance for each Mo atom, to two figures, without traces but with side reactions, which an endless supply of gas can make huge": "Mo(C6H6)2(g) + 1.1 Si2Cl6(g) + 3 H2(g) → 0.0083 Mo5Si3(s) + 0.96 MoSi2(s) + 2 C6H6(g) + 0.16 SiCl2(g) + 6 HCl(g)", "route": "One closed route along that cycle's net flows, for one unit of MoSi2. Others run beside it, so its net reaction needn't be the balance.", "net": {"reaction": "Mo(C6H6)2(g) + Si2Cl6(g) + 3 H2(g) → MoSi2(s) + 2 C6H6(g) + 6 HCl(g)", "electronic energy, and free energy at 200, 300 and 400 °C with each gas at 1 bar, in eV": {"rev-vdW-DF2": [1.46, -0.71, -1.16, -1.6], "r²SCAN+rVV10": [1.62, -0.55, -1.0, -1.44], "optB88-vdW": [1.96, -0.21, -0.66, -1.1], "RPBE": [0.78, -1.39, -1.84, -2.28]}, "agreement": "The functionals agree on the sign at 300 °C, where they differ by up to 1.18 eV, or 101% of its mean size.", "by_other_methods": {"about": "Enthalpy at 298 K, partly from measurement. The gases and the solid's free atoms are in each method, in Gaussians, with rev-vdW-DF2's vibrations. The atoms condense by their elements' measured enthalpies of sublimation (CRC Handbook, 2000), and a compound forms from its elements in rev-vdW-DF2. It has no spin–orbit coupling, whose lowering of a heavy atom would put deposition further downhill. No rate or simulation uses it. Against the tabulated enthalpies of 12 reductions of gaseous halides and oxides by H₂, the mean absolute error was 0.46 eV (20% of the mean size) in ωB97M-V, 0.55 (23%) in ωB97M(2) and 0.35 (15%) in CCSD(T). So ωB97M-V missed our pass mark (0.5 eV and 15%). On the 26 reactions by which the slabs' methods were checked, the mean absolute error was 0.72 eV (21% of the mean size) in ωB97M-V, 0.85 (25%) in ωB97M(2) and 0.32 (9.4%) in CCSD(T). On the 3 that burn ligands, the mean absolute error was 1.68 eV (2.7% of the mean size) in ωB97M-V, 1.68 (2.7%) in ωB97M(2) and 0.32 (2.1%) in CCSD(T) (on the 1 that gave a value). No scored case had Rh or Ir.", "enthalpy_at_25_°C_eV": {"CCSD(T)": 0.98, "ωB97M-V": 0.8, "ωB97M(2)": 1.49}}}, "doses": [{"dose": "Mo(C6H6)2", "sum": "Mo(C6H6)2(g) → Mo(cyclo[CCHCHCHCHCH])* + C6H6(g) + 1/2 H2(g)", "steps": [{"step": "Mo(C6H6)2(g) → Mo(C6H6)2*", "rev-vdW-DF2": [-1.04, 0.0, 3.7, 3.7, 3.6], "r²SCAN+rVV10": [-1.11, 0.0, 3.7, 3.7, 3.6], "optB88-vdW": [-1.15, 0.0, 3.7, 3.7, 3.6], "RPBE": [0.18, 0.18, -3.2, -2.6, -2.1]}, {"step": "Mo(C6H6)2* → Mo(cyclo[CCHCHCHCHCH])(C6H6)* + H*", "note": "Its lowest proposed path had no saddle. Any further barrier is the height of a pose on that path over the lowest one.", "rev-vdW-DF2": [-1.95, 0.56, 7.8, 8.7, 9.3], "r²SCAN+rVV10": [-2.23, 0.47, 8.8, 9.5, 10.0], "optB88-vdW": [-2.04, 0.62, 7.2, 8.2, 8.8], "RPBE": [-1.79, 0.61, 7.3, 8.3, 8.9], "log10_prefactor": 13.6}, {"step": "Mo(cyclo[CCHCHCHCHCH])(C6H6)* → Mo(C6H6)* + cyclo[CCHCHCHCHCH]*", "note": "Its top isn't a converged saddle, but is held where a learned potential's was.", "rev-vdW-DF2": [-1.55, 5.4, 6.7, 7.6], "r²SCAN+rVV10": [-1.63, 0.77, 4.5, 5.9, 6.9], "optB88-vdW": [-1.39, 0.67, 5.6, 6.9, 7.7], "RPBE": [-1.75, 0.64, 5.9, 7.1, 7.9], "log10_prefactor": 12.7}, {"step": "Mo(C6H6)* → Mo(cyclo[CCHCHCHCHCH])* + H*", "rev-vdW-DF2": [-0.16, 1.92, -5.6, -2.3, 0.0], "r²SCAN+rVV10": [-0.24, 2.02, -6.7, -3.2, -0.8], "optB88-vdW": [-0.17, 1.93, -5.7, -2.4, -0.1], "RPBE": [-0.12, 1.96, -6.0, -2.7, -0.3], "bonds_at_the_saddle": "C–H 1.84 Å", "log10_prefactor": 14.6}, {"step": "cyclo[CCHCHCHCHCH]* + H* → C6H6*", "rev-vdW-DF2": [0.31, 1.61, -3.4, -0.5, 1.5], "r²SCAN+rVV10": [0.42, 1.77, -5.1, -1.9, 0.3], "optB88-vdW": [0.4, 1.7, -4.4, -1.4, 0.8], "RPBE": [0.83, 1.71, -4.5, -1.4, 0.7], "bonds_at_the_saddle": "C–H 1.39 Å", "log10_prefactor": 13.6}, {"step": "C6H6* → C6H6(g)", "rev-vdW-DF2": [0.87, 0.87, 8.4, 9.9, 10.9], "r²SCAN+rVV10": [0.94, 0.94, 7.6, 9.2, 10.3], "optB88-vdW": [0.87, 0.87, 8.3, 9.8, 10.9], "RPBE": [-0.23, 0.0, 13.0, 13.1, 13.1], "log10_prefactor": 17.5}, {"step": "2 H* → H2*", "times": "1/2", "rev-vdW-DF2": [0.98, 1.68, -3.9, -0.9, 1.2], "r²SCAN+rVV10": [1.19, 1.86, -5.8, -2.5, -0.1], "optB88-vdW": [1.0, 1.76, -4.7, -1.6, 0.6], "RPBE": [0.97, 1.75, -4.6, -1.5, 0.7], "bonds_at_the_saddle": "H–H 0.95 Å", "log10_prefactor": 13.8}, {"step": "H2* → H2(g)", "times": "1/2", "rev-vdW-DF2": [0.06, 0.06, 11.5, 11.4, 11.4], "r²SCAN+rVV10": [0.06, 0.06, 11.5, 11.5, 11.4], "optB88-vdW": [0.08, 0.08, 11.3, 11.3, 11.2], "RPBE": [-0.02, 0.0, 12.3, 12.1, 12.0], "log10_prefactor": 12.0}]}, {"dose": "Si2Cl6", "sum": "Mo(cyclo[CCHCHCHCHCH])* + Si2Cl6(g) → MoSi2(s) + cyclo[CCHCHCHCHCH]* + 6 Cl*", "steps": [{"step": "Si2Cl6(g) → Si2Cl6*", "rev-vdW-DF2": [-0.58, 0.0, 4.7, 4.7, 4.6], "r²SCAN+rVV10": [-0.6, 0.0, 4.7, 4.7, 4.6], "optB88-vdW": [-0.73, 0.0, 4.7, 4.7, 4.6], "RPBE": [0.38, 0.38, -3.9, -3.0, -2.3]}, {"step": "Si2Cl6* → SiCl2SiCl3* + Cl*", "rev-vdW-DF2": [-1.52, 0.31, 8.9, 9.5, 9.9], "r²SCAN+rVV10": [-1.62, 0.45, 7.4, 8.2, 8.8], "optB88-vdW": [-1.53, 0.3, 8.9, 9.5, 9.9], "RPBE": [-1.38, 0.79, 3.8, 5.2, 6.3], "bonds_at_the_saddle": "Cl–Si 2.18 Å", "log10_prefactor": 12.2}, {"step": "SiCl2SiCl3* → SiCl3* + SiCl2*", "note": "Its top isn't a converged saddle, but is held where a learned potential's was.", "rev-vdW-DF2": [-0.51, 0.56, 6.4, 7.4, 8.1], "r²SCAN+rVV10": [-0.58, 0.67, 5.2, 6.4, 7.3], "optB88-vdW": [-0.43, 0.7, 4.9, 6.2, 7.1], "RPBE": [-0.37, 1.0, 1.7, 3.5, 4.8], "log10_prefactor": 12.3}, {"step": "Mo(cyclo[CCHCHCHCHCH])* → Mo* + cyclo[CCHCHCHCHCH]*", "note": "Its top is the highest of several saddles.", "rev-vdW-DF2": [1.58, 1.76, -4.9, -1.6, 0.7], "r²SCAN+rVV10": [1.67, 1.9, -6.3, -2.8, -0.4], "optB88-vdW": [1.35, 1.62, -3.4, -0.4, 1.7], "RPBE": [0.93, 1.71, -4.3, -1.2, 1.1], "bonds_at_the_saddle": "Mo–C 2.37 Å", "log10_prefactor": 13.9}, {"step": "SiCl3* → SiCl2* + Cl*", "rev-vdW-DF2": [-0.32, 0.23, 10.1, 10.5, 10.8], "r²SCAN+rVV10": [-0.35, 0.3, 9.3, 9.8, 10.2], "optB88-vdW": [-0.26, 0.34, 8.8, 9.5, 9.9], "RPBE": [-0.12, 0.61, 6.0, 7.1, 7.9], "bonds_at_the_saddle": "Cl–Si 2.62 Å", "log10_prefactor": 12.5}, {"step": "SiCl2* → SiCl* + Cl*", "times": "2", "rev-vdW-DF2": [-0.26, 0.29, 9.4, 10.0, 10.4], "r²SCAN+rVV10": [-0.31, 0.37, 8.6, 9.3, 9.8], "optB88-vdW": [-0.18, 0.32, 9.1, 9.7, 10.1], "RPBE": [-0.37, 0.32, 9.2, 9.8, 10.2], "bonds_at_the_saddle": "Cl–Si 2.32 Å", "log10_prefactor": 12.6}, {"step": "SiCl* → Cl* + Si*", "times": "2", "rev-vdW-DF2": [-0.59, 0.3, 9.5, 10.1, 10.4], "r²SCAN+rVV10": [-0.56, 0.52, 7.2, 8.1, 8.8], "optB88-vdW": [-0.61, 0.23, 10.3, 10.7, 11.0], "RPBE": [-0.62, 0.35, 9.0, 9.6, 10.1], "bonds_at_the_saddle": "Si–Cl 2.22 Å", "log10_prefactor": 12.7}, {"step": "Mo* → Mo(s)", "reaction_energy_eV": {"rev-vdW-DF2": -0.7, "r²SCAN+rVV10": -0.64, "optB88-vdW": -0.71, "RPBE": -0.48}}, {"step": "1/2 Mo(s) + Si* → 1/2 MoSi2(s)", "times": "2", "reaction_energy_eV": {"rev-vdW-DF2": -0.72, "r²SCAN+rVV10": -0.85, "optB88-vdW": -0.66, "RPBE": -0.72}}]}, {"dose": "H2", "sum": "cyclo[CCHCHCHCHCH]* + 7/2 H2(g) + 6 Cl* → C6H6(g) + 6 HCl(g)", "steps": [{"step": "H2(g) → H2*", "times": "7/2", "rev-vdW-DF2": [-0.06, 0.0, 5.8, 5.7, 5.7], "r²SCAN+rVV10": [-0.06, 0.0, 5.8, 5.7, 5.7], "optB88-vdW": [-0.08, 0.0, 5.8, 5.7, 5.7], "RPBE": [0.02, 0.02, 5.8, 5.7, 5.7]}, {"step": "H2* → 2 H*", "times": "7/2", "rev-vdW-DF2": [-0.98, 0.7, 3.0, 4.2, 4.9], "r²SCAN+rVV10": [-1.19, 0.66, 3.4, 4.5, 5.2], "optB88-vdW": [-1.0, 0.76, 2.4, 3.6, 4.5], "RPBE": [-0.97, 0.78, 2.2, 3.4, 4.3], "bonds_at_the_saddle": "H–H 0.95 Å", "log10_prefactor": 10.3}, {"step": "cyclo[CCHCHCHCHCH]* + H* → C6H6*", "values": "as above"}, {"step": "C6H6* → C6H6(g)", "values": "as above"}, {"step": "Cl* + H* → HCl*", "times": "6", "rev-vdW-DF2": [1.75, 1.96, -7.1, -3.6, -1.1], "r²SCAN+rVV10": [1.94, 2.19, -9.5, -5.5, -2.7], "optB88-vdW": [1.8, 2.05, -8.0, -4.3, -1.7], "RPBE": [1.74, 2.02, -7.7, -4.0, -1.5], "bonds_at_the_saddle": "Cl–H 1.47 Å", "log10_prefactor": 13.7}, {"step": "HCl* → HCl(g)", "times": "6", "rev-vdW-DF2": [0.27, 0.27, 11.5, 11.9, 12.1], "r²SCAN+rVV10": [0.29, 0.29, 11.3, 11.7, 12.0], "optB88-vdW": [0.3, 0.3, 11.2, 11.6, 11.9], "RPBE": [-0.01, 0.0, 13.0, 13.1, 13.1], "log10_prefactor": 14.2}]}]}, "competing_reactions": {"fastest_steps_of_each_reactant_and_ligand": {"Mo(C6H6)2*": [{"step": "Mo(C6H6)2* → Mo(cyclo[CCHCHCHCHCH])(C6H6)* + H*", "values": "as above"}, {"step": "Mo(C6H6)2* → Mo(C6H6)2(g)", "rev-vdW-DF2": [1.04, 1.04, 6.9, 8.6, 9.8], "r²SCAN+rVV10": [1.11, 1.11, 6.2, 8.0, 9.2], "optB88-vdW": [1.15, 1.15, 5.8, 7.7, 8.9], "RPBE": [-0.18, 0.0, 13.0, 13.1, 13.1], "log10_prefactor": 17.8}, {"step": "Mo(C6H6)2* → Mo(C6H6)* + C6H6*", "note": "Its top isn't a converged saddle, but is held where a learned potential's was.", "rev-vdW-DF2": [-3.19, -8.3, -4.6, -1.9], "r²SCAN+rVV10": [-3.44, 2.14, -8.7, -4.9, -2.2], "optB88-vdW": [-3.04, 2.06, -7.8, -4.2, -1.6], "RPBE": [-2.7, 2.03, -7.5, -3.9, -1.4], "log10_prefactor": 14.0}], "Si2Cl6*": [{"step": "Si2Cl6* → Si2Cl6(g)", "rev-vdW-DF2": [0.58, 0.58, 11.4, 12.3, 12.9], "r²SCAN+rVV10": [0.6, 0.6, 11.3, 12.2, 12.8], "optB88-vdW": [0.73, 0.73, 9.8, 11.0, 11.8], "RPBE": [-0.38, 0.0, 13.0, 13.1, 13.1], "log10_prefactor": 17.4}, {"step": "Si2Cl6* → SiCl2SiCl3* + Cl*", "values": "as above"}, {"step": "Si2Cl6* → 2 SiCl3*", "note": "Its top isn't a converged saddle, but is held where a learned potential's was.", "rev-vdW-DF2": [-1.7, 0.51, 6.9, 7.8, 8.5], "r²SCAN+rVV10": [-1.85, 5.0, 6.3, 7.2], "optB88-vdW": [-1.69, 0.52, 6.9, 7.8, 8.5], "RPBE": [-1.63, 0.99, 1.8, 3.6, 4.9], "log10_prefactor": 12.3}], "H2*": [{"step": "H2* → H2(g)", "values": "as above"}, {"step": "H2* → 2 H*", "values": "as above"}], "C6H6*": [{"step": "C6H6* → C6H6(g)", "values": "as above"}, {"step": "C6H6* → cyclo[CCHCHCHCHCH]* + H*", "rev-vdW-DF2": [-0.31, 1.3, 2.0, 4.3, 5.8], "r²SCAN+rVV10": [-0.42, 1.35, 1.5, 3.8, 5.4], "optB88-vdW": [-0.4, 1.31, 1.9, 4.1, 5.7], "RPBE": [-0.83, 0.88, 6.5, 7.9, 8.9], "bonds_at_the_saddle": "C–H 1.39 Å", "log10_prefactor": 15.7}]}, "the_precursor_alone": {"about": "One dose and purge of the precursor on the clean face at 400 °C, in rev-vdW-DF2's simulation.", "gases_given_off_less_taken_up_per_nm2": {"Mo(C6H6)2(g)": -2.3, "C6H6(g)": 2.2, "H2(g)": 1.2}, "left_on_each_nm2": {"Mo(cyclo[CCHCHCHCHCH])*": 2.4, "H*": 0.083, "cyclo[CCHCHCHCHCH]*": 0.078}, "one_of_its_routes": "Mo(C6H6)2(g) → Mo(cyclo[CCHCHCHCHCH])* + C6H6(g) + 1/2 H2(g)", "steps": [{"step": "Mo(C6H6)2(g) → Mo(C6H6)2*", "values": "as above"}, {"step": "Mo(C6H6)2* → Mo(cyclo[CCHCHCHCHCH])(C6H6)* + H*", "values": "as above"}, {"step": "Mo(cyclo[CCHCHCHCHCH])(C6H6)* → Mo(C6H6)* + cyclo[CCHCHCHCHCH]*", "values": "as above"}, {"step": "Mo(C6H6)* → Mo(cyclo[CCHCHCHCHCH])* + H*", "values": "as above"}, {"step": "cyclo[CCHCHCHCHCH]* + H* → C6H6*", "values": "as above"}, {"step": "C6H6* → C6H6(g)", "values": "as above"}, {"step": "2 H* → H2*", "times": "1/2", "values": "as above"}, {"step": "H2* → H2(g)", "times": "1/2", "values": "as above"}]}, "by_thermodynamics": {"about": "Each reactant's most favourable overall reaction by itself or with the film, whatever its rate, among the calculated solids and this network's gases, by rev-vdW-DF2's free energy at 300 °C.", "Mo(C6H6)2": {"reaction": "8/3 MoSi2(s) + Mo(C6H6)2(g) → 11/3 MoC(s) + 16/3 SiC(s) + 3 CH4(g)", "electronic energy, and free energy at 200, 300 and 400 °C with each gas at 1 bar, in eV": {"rev-vdW-DF2": [-5.93, -7.23, -7.42, -7.61], "r²SCAN+rVV10": [-6.38, -7.68, -7.87, -8.06], "optB88-vdW": [-6.71, -8.01, -8.2, -8.39], "RPBE": [-3.21, -4.51, -4.71, -4.9]}, "agreement": "The functionals agree on the sign at 300 °C, where they differ by up to 3.49 eV, or 50% of its mean size."}, "Si2Cl6": {"reaction": "Si2Cl6(g) → 1/2 Si(s) + 3/2 SiCl4(g)", "electronic energy, and free energy at 200, 300 and 400 °C with each gas at 1 bar, in eV": {"rev-vdW-DF2": [-0.11, -0.37, -0.41, -0.46], "r²SCAN+rVV10": [-0.16, -0.42, -0.46, -0.51], "optB88-vdW": [-0.07, -0.33, -0.38, -0.42], "RPBE": [-0.11, -0.38, -0.42, -0.47]}, "agreement": "The functionals agree on the sign at 300 °C, where they differ by up to 0.08 eV, or 19% of its mean size."}, "H2": "none"}, "decomposition_in_the_gas": {"method": "Single points in Gaussian bases in our DFT code, on PBE0-D3(BJ) structures, for the single steps that a search with the learned potential OrbMol-v2 found likeliest. Saddles have transition-state theory's rates, and bonds that break without one a ceiling, from rejoining at every collision. The rates are for 10 Pa of the vapour in 100 Pa of N2, and are forward ones alone, so less is lost where the products rejoin. Surfaces, chains and routes of several steps aren't counted, and can be far faster. Against 5 measured rates of silanes' and aluminium alkyls' eliminations at high pressure, the rates were off by a mean factor of 18.1 in ωB97M-V, 19.8 in PBE0-D3(BJ) and 86.0 in r²SCAN-D4. As free-energy barriers, in ωB97M-V, 8 differences between them of over 0.2 eV (0.68 on average) were 29% off, and 100% had the right sign. So ωB97M-V missed our pass mark (tenfold, with differences under 50% off and 85% right in sign). No transition metal's rate was checked, nor the slowing at low pressure. These rates aren't in the simulation.", "Mo(C6H6)2": {"fastest_at_400_°C": "Mo(C6H6)2 → Mo(C6H6) + C6H6", "doubts": ["Some of these results are doubtful; see the notes after them."], "log10 of a ceiling on the calculated channels' forward rate per second at 200, 300 and 400 °C": {"ωB97M-V": [-17.1, -10.8, -6.5], "PBE0-D3(BJ)": [-18.5, -12.0, -7.5], "r²SCAN-D4": [-19.0, -12.4, -7.8], "ωB97M(2)": [-22.4, -15.2, -10.2], "CCSD(T)": [-21.3, -14.3, -9.4]}, "notes_on_the_results": {"doubts": ["ωB97M-V's energy of Mo(C6H6)2 → Mo(C6H6) + C6H6 is 38 kJ/mol below CCSD(T)'s 370 (both electronic), so the main value is unsure."]}}, "Si2Cl6": {"fastest_at_400_°C": "Si2Cl6 → SiCl4 + SiCl2", "log10 of the calculated channels' forward rate per second at 200, 300 and 400 °C": {"ωB97M-V": [-7.2, -3.5, -1.0], "PBE0-D3(BJ)": [-7.7, -3.9, -1.3], "r²SCAN-D4": [-7.7, -4.0, -1.3], "ωB97M(2)": [-8.3, -4.4, -1.7], "CCSD(T)": [-8.8, -4.8, -2.1]}}, "H2": {"fastest_at_400_°C": "H2 → 2 H", "log10 of a ceiling on the calculated channels' forward rate per second at 200, 300 and 400 °C": {"ωB97M-V": [-39.8, -31.6, -25.8], "PBE0-D3(BJ)": [-38.0, -30.1, -24.5], "r²SCAN-D4": [-39.4, -31.3, -25.6], "ωB97M(2)": [-39.8, -31.6, -25.8], "CCSD(T)": [-40.2, -31.9, -26.1]}}}}, "simulated_growth": {"about": "Simulated every 25 °C. Growth is the metal's atoms a nm² in the last cycle, and counts from 0.15. It's unlimited, as in chemical vapour deposition, if it's over 30 or if a dose of the precursor by itself still deposits over a quarter as much after 200 to 1,900 s of it, on the shared steps, which lack any traps or routes that this cycle's add. That deposit may then still be changing, by tenfold or more. What one reactant deposits otherwise is named at about that share, and etching is a net loss of the metal. Such rates assume an endless supply of gas. Self-limited growth needn't be saturated, since the cycle may clear the residues that stop a reactant by itself. A window is where growth is self-limited, the metal's share of the deposit is within 9 at.% of the film's, the precursor doesn't go on depositing with its residues, and no foreign solid is named. One is named only if it's favoured at the end of every dose (in unlimited growth, of the precursor's), among the elements and the incomplete set of compounds, nearly all binary, that were calculated. The face also has to hold over one atom a nm² of each of its foreign elements, even if only in whole ligands, so a solid may be favoured within a window too. Of several, the one that gains most for each of its atoms is named, though another may be more stable. Where the cycles swing, and no solid passes that test in all of them, one that passes it in over half of them is named. All four functionals put every checked deposition from a halide, a carbonyl or RuO4 too far uphill, by about half of its enthalpy's mean size, so a lack of growth, or etching, may be false even where they agree.", "doubt": "Any metal from the precursor by itself grows at this compound face's rates, though it would soon cover the face, so such growth may be false. The precursor's carbon has no sink in the model's main runs, so any that stays shuts the face, and limits the growth by assumption. A lack of deposition by the precursor alone, or a window's upper end, is therefore no sign that it's stable. In the other limit, if its carbon can also become graphite with no barrier, which may be too easy, the precursor alone still stops up to 650 °C in rev-vdW-DF2. Other residues, or fragments that don't reach bare C, can still shut the face, so that is no sign of stability either. ", "rev-vdW-DF2": {"outcomes": {"50 to 175 °C": "no growth of MoSi2", "200 to 325 °C": "no growth of MoSi2, with solid SiC favoured", "350 to 375 °C": "no growth of MoSi2, with solid C favoured", "400 to 425 °C": "self-limited growth, with solid C favoured", "450 to 475 °C": "self-limited growth, with solid MoC favoured", "500 to 550 °C": "self-limited growth, off the film's composition, with solid MoC favoured", "575 to 600 °C": "self-limited growth, off the film's composition; a dose converts or removes nearly all of the main solid within reach, so the amounts may depend on that assumed depth", "625 to 650 °C": "self-limited growth, off the film's composition"}, "°C": [100, 150, 200, 250, 300, 350, 400], "Mo in a cycle": [0, 0, 0, 0, 0.008, 0.049, 0.19], "Si in a cycle": [0, 0, 0, 0.0051, 0.016, 0.098, 0.38], "Mo from the precursor alone, with no sink for its carbon": [0, 0, 0, 0, 0, 0, 0], "Mo from the precursor alone, if its residues can form solids, and its carbon graphite, with no barrier": [0, 0, 0, 0, 0, 0, 0], "still_changing_in_the_last_cycle": "250 and 475 °C", "C left in broken ligands by its first dose": [7.8, 7.8, 7.8, 7.7, 7.0, 8.1, 14], "at_375_°C_where_the_cycles_give_no_growth": {"left_on_each_nm2": {"Cl*": 3.6, "Mo(cyclo[CCHCHCHCHCH])*": 2.8, "H*": 0.21}, "most_limiting_step": "Cl* + H* → HCl*, in the dose and purge of H2. Its barrier on the bare face is 1.96 eV. Made ten times faster both ways, it raises the growth a few cycles later from 0.1 to 0.4, the most of 12 tried that pile up no residue. Over the last 20 of 200 more cycles the mean growth is 0.4 with that haste, and 0.1 without."}}, "r²SCAN+rVV10": {"outcomes": {"50 to 225 °C": "no growth of MoSi2", "250 to 275 °C": "no growth of MoSi2, with solid SiC favoured", "300 to 425 °C": "no growth of MoSi2", "450 °C": "no growth of MoSi2, with solid SiC favoured", "475 to 500 °C": "self-limited growth, with solid SiC favoured", "525 °C": "self-limited growth, with solid C favoured", "550 °C": "self-limited growth, with solid SiC favoured", "575 °C": "self-limited growth, off the film's composition, with solid SiC favoured", "600 to 650 °C": "self-limited growth, off the film's composition"}, "°C": [100, 150, 200, 250, 300, 350, 400], "Mo in a cycle": [0, 0, 0, 0, 0, 0, 0.022], "Si in a cycle": [0, 0, 0, 0, 0, 0.008, 0.044], "Mo from the precursor alone, with no sink for its carbon": [0, 0, 0, 0, 0, 0.0071, 0], "Mo from the precursor alone, if its residues can form solids, and its carbon graphite, with no barrier": [0, 0, 0, 0, 0, 0.0071, 0], "where_the_layer_swings_from_cycle_to_cycle_so_that_the_last_ones'_mean_is_given": "575 °C", "C left in broken ligands by its first dose": [7.8, 7.8, 7.8, 7.8, 7.8, 7.5, 11], "at_400_°C_where_the_cycles_give_no_growth": {"left_on_each_nm2": {"Cl*": 3.3, "Mo(cyclo[CCHCHCHCHCH])*": 2.9, "H*": 0.65}, "most_limiting_step": "Cl* + H* → HCl*, in the dose and purge of H2. Its barrier on the bare face is 2.19 eV. Made ten times faster both ways, it raises the growth a few cycles later from 0.022 to 0.12, the most of 11 tried that pile up no residue. Over the last 20 of 200 more cycles the mean growth is 0.12 with that haste, and 0.022 without."}}, "optB88-vdW": {"outcomes": {"50 to 175 °C": "no growth of MoSi2", "200 to 350 °C": "no growth of MoSi2, with solid SiC favoured", "375 °C": "no growth of MoSi2, with solid C favoured", "400 °C": "self-limited growth, off the film's composition, with solid C favoured", "425 to 475 °C": "self-limited growth, off the film's composition, with solid MoC favoured", "500 °C": "self-limited growth, off the film's composition, with solid MoC favoured; a dose converts or removes nearly all of the main solid within reach, so the amounts may depend on that assumed depth", "525 °C": "self-limited growth, off the film's composition; a dose converts or removes nearly all of the main solid within reach, so the amounts may depend on that assumed depth", "550 to 625 °C": "self-limited growth, off the film's composition", "650 °C": "self-limited growth, off the film's composition; the precursor by itself deposits more if its residues can form Mo2C"}, "°C": [100, 150, 200, 250, 300, 350, 400], "Mo in a cycle": [0, 0, 0, 0, 0, 0.021, 0.27], "Si in a cycle": [0, 0, 0, 0, 0, 0.037, 0.18], "Mo from the precursor alone, with no sink for its carbon": [0, 0, 0, 0, 0, 0, 0], "Mo from the precursor alone, if its residues can form solids, and its carbon graphite, with no barrier": [0, 0, 0, 0, 0, 0, 0], "C left in broken ligands by its first dose": [7.8, 7.8, 7.8, 7.8, 7.9, 9.3, 15], "at_375_°C_where_the_cycles_give_no_growth": {"left_on_each_nm2": {"Cl*": 4.5, "Mo(cyclo[CCHCHCHCHCH])*": 2.7, "H*": 0.51, "MoCl*": 0.064}}}, "RPBE": {"outcomes": {"50 to 650 °C": "no growth of MoSi2"}, "°C": [100, 150, 200, 250, 300, 350, 400], "Mo in a cycle": [0, 0, 0, 0, 0, 0, 0], "Si in a cycle": [0, 0, 0, 0, 0, 0, 0], "Mo from the precursor alone, with no sink for its carbon": [0, 0, 0, 0, 0, 0, 0], "Mo from the precursor alone, if its residues can form solids, and its carbon graphite, with no barrier": [0, 0, 0, 0, 0, 0, 0], "C left in broken ligands by its first dose": [0, 0, 0, 0, 0, 0, 0], "at_400_°C_where_the_cycles_give_no_growth": {"left_on_each_nm2": {"H*": 0.22}, "most_limiting_step": "Mo(C6H6)2* → Mo(cyclo[CCHCHCHCHCH])(C6H6)* + H*, in the dose and purge of Mo(C6H6)2. Its barrier on the bare face is 0.61 eV. Made ten times faster both ways, it raises the growth a few cycles later from 1.3e-05 to 0.00013, the most of 7 tried that pile up no residue. Over the last 20 of 200 more cycles the mean growth is 0.00013 with that haste, and 1.3e-05 without."}}, "rev-vdW-DF2, if every adsorbate crowds every other": {"50 to 200 °C": "no growth of MoSi2", "225 to 325 °C": "no growth of MoSi2, with solid SiC favoured", "350 to 575 °C": "no growth of MoSi2, with solid C favoured", "600 °C": "no growth of MoSi2, with solid MoC favoured", "625 °C": "self-limited growth, off the film's composition, with solid MoC favoured", "650 °C": "self-limited growth, off the film's composition"}, "rev-vdW-DF2, if a metal atom can join or leave the film with one halogen, as at a kink": {"50 to 175 °C": "no growth of MoSi2", "200 to 325 °C": "no growth of MoSi2, with solid SiC favoured", "350 to 375 °C": "no growth of MoSi2, with solid C favoured", "400 to 425 °C": "self-limited growth, with solid C favoured", "450 to 475 °C": "self-limited growth, with solid MoC favoured", "500 to 550 °C": "self-limited growth, off the film's composition, with solid MoC favoured", "575 to 600 °C": "self-limited growth, off the film's composition; a dose converts or removes nearly all of the main solid within reach, so the amounts may depend on that assumed depth", "625 to 650 °C": "self-limited growth, off the film's composition"}}, "one_simulated_cycle": {"about": "Cycle 100 of rev-vdW-DF2's simulation at 400 °C, on each nm². Only the largest amounts are given.", "doses": [{"dose": "Mo(C6H6)2", "gases_given_off_less_taken_up": {"Mo(C6H6)2(g)": -0.19, "H2(g)": 0.16, "HCl(g)": 0.053, "C6H6(g)": 0.035}, "left_after_its_purge": {"Cl*": 3.0, "Mo(cyclo[CCHCHCHCHCH])*": 2.9, "H*": 0.057}, "change_in_solids": {"MoSi2(s)": 0.057, "Mo5Si3(s)": -0.039}}, {"dose": "Si2Cl6", "gases_given_off_less_taken_up": {"Si2Cl6(g)": -0.2, "C6H6(g)": 0.033, "SiCl2(g)": 0.03, "HCl(g)": 0.015}, "left_after_its_purge": {"Cl*": 4.2, "Mo(cyclo[CCHCHCHCHCH])*": 2.8, "cyclo[CCHCHCHCHCH]*": 0.16}, "change_in_solids": {"MoSi2(s)": 0.19}}, {"dose": "H2", "gases_given_off_less_taken_up": {"HCl(g)": 1.1, "H2(g)": -0.75, "C6H6(g)": 0.32}, "left_after_its_purge": {"Cl*": 3.1, "Mo(cyclo[CCHCHCHCHCH])*": 2.6, "H*": 0.083}, "change_in_solids": {"MoSi2(s)": -0.064, "Mo5Si3(s)": 0.044}}]}, "simulated_window_up_to_400_°C": {"rev-vdW-DF2": "none", "r²SCAN+rVV10": "none", "optB88-vdW": "none", "RPBE": "none", "agreement": "No functional has one.", "rev-vdW-DF2, if every adsorbate crowds every other": "none", "rev-vdW-DF2, if a metal atom can join or leave the film with one halogen, as at a kink": "none", "self-limited growth, without the window's other conditions": {"rev-vdW-DF2": "400 °C", "r²SCAN+rVV10": "none", "optB88-vdW": "400 °C", "RPBE": "none"}}}